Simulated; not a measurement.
{"formula": "Sc12Fe6Zn", "space_group": "Im-3", "property": "relaxed structure and formation energy", "method": {"name": "r²SCAN", "program": "dft", "known_error": "On magnetic metals in our tests, it missed measured formation enthalpies by 0.08 eV per atom and volumes by 2% on average. Its competing phases and elements may have used any of our builds. Put on one zero, their energies agreed within 0.13 meV per atom in nine of ten, but about one magnetic run in fifty ended in another state."}, "notes": ["A learned potential took the relaxation's first steps, and DFT finished it. No distortion of lower symmetry was looked for, except any that an order of spins or orbitals brings, so the crystal may be unstable against one.", "The hull is built from a list of measured and predicted phases of these elements, in the same method. Most of those were relaxed by a learned potential and then loosely by DFT, which in a few left the potential's cell as it was.", "In our tests the cohesive energies of 22 transition metals missed by 0.4 eV per atom on average, and a compound carries its elements' errors in proportion.", "The states at the Fermi level are averaged over about 0.1 eV.", "The formation energy is relative to hcp Sc (ferromagnetic in r²SCAN, unlike the real metal; the moments lower that metal by about 40 meV per Sc atom), ferromagnetic bcc Fe and hcp Zn.", "Our list of phases has no other structure of this formula, so none was compared.", "r²SCAN puts the magnetic metals Cr, Fe and Co too low in energy beside many of their compounds, so one that has been made can seem unstable, most of all where that element is among its competing phases. In our tests, the formation energies of CoSb, Co₂P, Zr₂Co, HfCo₂, FeGe, FeSi and Cr₃Si lay about 0.1 to 0.2 eV per atom above measured ones, but those of Pt's alloys with Cr or Fe (CrPt₃, FePt, FePt₃ and Fe₃Pt) lay about as far below.", "r²SCAN can give a metal moments that are too large, or that the real one lacks, and can choose the wrong order."], "values": {"formation_energy_eV_per_atom": 0.004, "energy_above_hull_meV_per_atom": 128, "cohesive_energy_eV_per_atom": 4.09, "band_gap_eV": 0.0, "states_at_fermi_level_per_eV_per_atom": 0.91, "unenhanced_sommerfeld_coefficient_mJ_per_K2_per_mol_of_atoms": 2.15, "density_g_per_cm3": 4.22, "volume_Å3_per_atom": 19.45, "magnetic_order": "ferromagnetic", "kind_of_order_is_decided_in_this_method": true, "net_moment_μB_per_formula_unit": 8.5, "dimensions_of_bonding": 3, "is_polar": false, "nearest_neighbours_Å": {"Fe–Fe": 2.16, "Sc–Fe": 2.56, "Sc–Zn": 3.14}, "neighbours": {"Sc": "4 Fe (1 at 2.56, 2 at 2.79 and 1 at 3.19 Å), 1 Zn at 3.14 Å and 9 Sc (4 at 3.26, 4 at 3.38 and 1 at 3.46 Å)", "Fe": "1 Fe at 2.16 Å and 8 Sc (2 at 2.56, 4 at 2.79 and 2 at 3.19 Å)", "Zn": "12 Sc at 3.14 Å [icosahedron]"}, "lowest_mixture_of_other_formulas": [{"formula": "ScFe2", "space_group": "Fd-3m", "share_of_atoms": 0.474, "formation_energy_eV_per_atom": -0.164, "structure_is_from": "the Materials Project"}, {"formula": "Sc", "share_of_atoms": 0.368}, {"formula": "Sc2Zn", "space_group": "Pnma", "share_of_atoms": 0.158, "formation_energy_eV_per_atom": -0.295, "structure_is_from": "OQMD"}], "energy_above_that_mixture_meV_per_atom": 128}, "structure": {"cell": {"a": 9.041}, "sites": [["Sc", "24g", 0, 0.1916, 0.2897], ["Fe", "12e", 0.1192, 0, 0.5], ["Zn", "2a", 0, 0, 0]], "relaxed_in": "r²SCAN", "before_relaxation": {"source": "a guess, made by putting other elements into a known structure and scaling its cell", "space_group": "Im-3", "cell": {"a": 8.984}, "sites": [["Sc", "24g", 0, 0.1938, 0.3012], ["Fe", "12e", 0.1127, 0, 0.5], ["Zn", "2a", 0, 0, 0]]}}, "run_times": {"relaxation_and_ground_state": ["The learned potential PET-OMat, first guess at the structure, which DFT may not use (19 atoms): 8 s on 4 vCPUs (AMD EPYC).", "r²SCAN single point, 3 runs (19 atoms): from 11 s (3×3×3 k-mesh, spin-polarised) to 33 s (108 k-points, spin-polarised, light settings) on 4 vCPUs (Intel Xeon), summing to 57 s.", "r²SCAN single point, 16 runs (spin-polarised): from 11 s (19 atoms, 5×5×5 k-mesh, light settings) to 2.6 min (76 atoms, 64 k-points, light settings) on 16 vCPUs, summing to 10 min.", "r²SCAN relaxation, 2 runs (spin-polarised, 5 steps): 27 s (19 atoms, 5×5×5 k-mesh) and 48 s (38 atoms, 54 k-points) on 16 vCPUs (Intel Xeon).", "r²SCAN single point with band energies (19 atoms, 256 k-points, bands at 59 k-points, spin-polarised): 37 s on 16 vCPUs (Intel Xeon).", "Together these used 3.3 vCPU-hours."]}}